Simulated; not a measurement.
{"formula": "KCeSiS4", "space_group": "P2_1/m", "property": "a calculation that gave no result", "of": {"calculation": "a vacancy", "settings": {"element": "Si"}}, "method": {"name": "a vacancy, for the crystal as relaxed in r²SCAN+rVV10", "program": "dft"}, "notes": ["The remaining notes are on the crystal's structure and ground state.", "r²SCAN leaves the 4f electron of trivalent Ce at the Fermi level, which can make an insulator a metal. A partly filled 4f shell has several states in r²SCAN, and a calculation can end in one that is up to 0.1 eV per atom above the lowest.", "r²SCAN+rVV10 can choose the wrong magnetic order, or give one to a crystal that really has none."], "caution": "Some of these results are doubtful; see the notes after them.", "structure": {"cell": {"a": 6.53, "b": 6.539, "c": 8.581, "beta": 107.59}, "sites": [["K", "2e", 0.2251, 0.25, 0.4336], ["Ce", "2e", 0.2651, 0.25, 0.9468], ["Si", "2e", 0.7112, 0.25, 0.8116], ["S", "2e", 0.8952, 0.25, 0.064], ["S", "2e", 0.9071, 0.25, 0.6575], ["S", "4f", 0.501, 0.0029, 0.2288]], "relaxed_in": "r²SCAN+rVV10", "starting_structure": "a measured one from the Crystallography Open Database"}, "ground_state": {"method": "r²SCAN+rVV10", "program": "dft", "energy_above_hull_meV_per_atom": 0, "magnetic_order": "ferromagnetic", "kind_of_order_is_decided_in_this_method": false}, "notes_on_the_results": {"notes": ["Those differ slightly, which adds to the error of any difference between the runs, and can by itself fail a check.", "It was stopped before it finished.", "The remaining notes are on the crystal's structure and ground state.", "The magnetic order is undecided, since the lowest states are too close to rank with confidence.", "Beside the open 4f shell of trivalent Ce, the gap in r²SCAN+rVV10 usually opens at the 4f levels, and one of this size was typically a third of HSE06's in our tests."]}, "run_times": {"this_calculation": ["The learned potential PET-OMat, relaxations of a supercell with a vacancy (83 atoms, 1 defect position): 89 s on 16 vCPUs (AMD EPYC).", "r²SCAN+rVV10 relaxation in a fixed cell, with its SCF unconverged, 6 runs (83 atoms, 9 k-points, spin-polarised): 26 to 30 min each on 16 vCPUs (AMD EPYC), summing to 2.7 h.", "r²SCAN+rVV10 single point, 2 runs (14 atoms, spin-polarised): 39 s (54 k-points) and 73 s (144 k-points) on 16 vCPUs (AMD EPYC).", "r²SCAN+rVV10 single point, 5 runs (83 atoms, 9 k-points, spin-polarised): 87 min to 4.0 h each on 32 vCPUs, summing to 12 h.", "r²SCAN+rVV10 relaxation in a fixed cell, 7 runs (83 atoms, 9 k-points, spin-polarised): from 2.3 h (8 steps) to 3.5 h (7 steps) on 32 vCPUs, summing to 21 h.", "r²SCAN+rVV10 single point, with its SCF unconverged, 7 runs (83 atoms, spin-polarised): from 27 min (9 k-points) to 62 min (24 k-points) on 16 vCPUs (AMD EPYC), summing to 4.3 h.", "r²SCAN+rVV10 relaxation in a fixed cell, 6 runs (83 atoms, 9 k-points, spin-polarised): from 7.3 min (10 steps) to 26 min (36 steps) on 16 vCPUs, summing to 98 min.", "r²SCAN+rVV10 relaxation in a fixed cell, stopped by an error (83 atoms, 9 k-points, spin-polarised): 24 min on 16 vCPUs (AMD EPYC).", "r²SCAN+rVV10 single point, 6 runs (83 atoms, spin-polarised): from 2.6 min (9 k-points) to 12 min (24 k-points) on 16 vCPUs, summing to 36 min.", "Together these used 1190 vCPU-hours."]}}